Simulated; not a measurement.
{"formula": "CaCO3", "space_group": "R-3c", "property": "core-level binding energy in X-ray photoemission", "of": {"line": "Ca 2p3/2"}, "method": {"name": "HSE06 without the valence electrons' spin–orbit coupling, with a core electron taken out of one atom in a supercell of 80 atoms, and the valence electrons relaxed (ΔSCF)", "program": "dft", "known_error": "In our tests without moments, this calculation in HSE06 missed 25 measured lines of B to Ti by 0.45 eV on average, mostly on the low side."}, "notes": ["The hole leaves the supercell charged. The DFT code adds 0.77 eV for its periodic images, with the electrons' permittivity of 2.3 to 2.8 that it gives in r²SCAN.", "Counted from the valence band's top, an energy tells as much of that top as of the atom's charge, and a spectrum that is counted from the Fermi level would lie higher.", "The energies are the calculation's own, with no measured line to set their scale. In the supercell, the DFT code's search for a lower state of the electrons was off. Satellites, vibrations and surfaces are left out.", "The remaining notes are on the crystal's structure and ground state.", "The gap in r²SCAN is typically 20 to 30% too narrow, by our tests."], "structure": {"cell": {"a": 5.003, "c": 16.97}, "sites": [["Ca", "6b", 0, 0, 0], ["C", "6a", 0, 0, 0.25], ["O", "18e", 0.2571, 0, 0.25]], "relaxed_in": "r²SCAN", "starting_structure": "a measured one from the Crystallography Open Database"}, "values": {"binding_energy_from_the_valence_band_top_eV": 343.4, "counted_from": "the valence band's top"}, "ground_state": {"method": "r²SCAN", "program": "dft", "energy_above_hull_meV_per_atom": 0, "magnetic_order": "none"}, "notes_on_the_results": {"notes": ["The same calculation in plain r²SCAN gives 346.78 eV. Part of that difference is the core's own, and alike in all of the element's crystals."]}, "run_times": {"this_property": ["HSE06 single point (10 atoms, 32 k-points): 7 s on 16 vCPUs (AMD EPYC).", "r²SCAN DFPT permittivity and Born charges with their ground state (10 atoms, 108 k-points): 27 s on 16 vCPUs (AMD EPYC).", "pydefect, image-charge correction: 2 s on 4 vCPUs (AMD EPYC).", "HSE06 ΔSCF core-level binding energy from a ground state and a spin-polarised core-hole run (80 atoms, 4 k-points): 8.7 min on 16 vCPUs (AMD EPYC).", "r²SCAN single point (10 atoms, 32 k-points): 3 s on 4 vCPUs (Intel Xeon).", "r²SCAN ΔSCF core-level binding energy from a ground state and a spin-polarised core-hole run (80 atoms, 4 k-points): 20 s on 16 vCPUs (AMD EPYC).", "Together these used 2.6 vCPU-hours."]}}